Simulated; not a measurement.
{"formula": "Sr3CaO4", "space_group": "Pm-3m", "property": "electric field gradients and quadrupole couplings", "method": {"name": "r²SCAN", "program": "dft", "known_error": "In our tests on 74 crystals, 83 quadrupole couplings of various elements lay typically 10% from the measured ones, and within 25% four times in five, though small ones can be far off."}, "notes": ["The gradients are for atoms at rest. Vzz is the tensor's principal value of largest size. A coupling is the size of eQVzz/h, for the isotope's tabulated quadrupole moment Q (Stone, IAEA, INDC(NDS)-0833, 2021). A site's number counts its element's sites in the structure's order.", "The remaining notes are on the crystal's structure and ground state.", "The gap in r²SCAN is typically 20 to 30% too narrow, by our tests."], "caution": "The crystal's structure or ground state is in some doubt; see the notes after the results.", "values": {"sites": {"Sr": {"Vzz_1e21_V_per_m2": -0.054, "asymmetry": 0.0, "isotope": "87Sr", "quadrupole_coupling_size_MHz": 0.399, "highest_NQR_line_MHz": 0.067}, "Ca": {"Vzz_1e21_V_per_m2": 0.0}, "O1": {"Vzz_1e21_V_per_m2": 0.0}, "O2": {"Vzz_1e21_V_per_m2": 2.69, "asymmetry": 0.0, "Vzz_axis": "along ⟨100⟩ (towards a neighbouring Ca)", "isotope": "17O", "quadrupole_coupling_size_MHz": 1.66, "highest_NQR_line_MHz": 0.499}}}, "structure": {"cell": {"a": 5.082}, "sites": [["Sr", "3c", 0, 0.5, 0.5], ["Ca", "1a", 0, 0, 0], ["O", "1b", 0.5, 0.5, 0.5], ["O", "3d", 0.5, 0, 0]], "relaxed_in": "r²SCAN", "starting_structure": "a calculated one from the Materials Project"}, "ground_state": {"method": "r²SCAN", "program": "dft", "energy_above_hull_meV_per_atom": 37, "magnetic_order": "none"}, "notes_on_the_results": {"notes": ["By Löwdin's projections, O2's p orbital along the axis of Vzz holds 1.65 electrons, and the two across it 1.69 each on average. These counts move charge from anions to cations, so they compare only between sites with like neighbours, and to about 0.03 electron. In our tests an imbalance of under 0.2 electron followed the gradient poorly.", "The remaining notes are on the crystal's structure and ground state.", "Another structure of this formula, one from Alexandria in space group Cmmm, lies 11 meV per atom below the crystal."]}, "run_times": {"this_property": ["r²SCAN single point with electric field gradients (8 atoms, 500 k-points): 5 s on 4 vCPUs (AMD EPYC).", "r²SCAN single point (8 atoms, 500 k-points): 4 s on 4 vCPUs (AMD EPYC).", "Together these used 36 vCPU-seconds."]}}